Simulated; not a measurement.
{"formula": "Zr2PtGa3", "space_group": "Fmmm", "property": "Bader charges", "method": {"name": "r²SCAN, with Bader's analysis of the density", "program": "our DFT code", "known_error": "In our tests on over 100 crystals, our DFT code's and VASP's mean charges of an element differed by 0.01 e in the median, and by about 0.3 e at most, in perchlorates, where our DFT code's match a calculation with all the electrons."}, "notes": ["Sites are numbered by element in the order of the structure's list, and are given only where an element's atoms differ by 0.05 e or more.", "A Bader charge is not an oxidation state: in a salt it's usually smaller, and in an alloy it also counts how the atoms share the space.", "Our own script averages the atoms' charges, and gives any maximum of the density on a bond between two like atoms of a non-metal or metalloid to those atoms.", "Electrons between the atoms, as in an electride, count as an atom's unless the density has a maximum there.", "The values leave out spin–orbit coupling."], "caution": "The crystal's structure or ground state is in some doubt; see the notes after the results.", "values": {"mean_charges_e": {"Zr": 1.49, "Pt": -1.71, "Ga": -0.42}, "charges_of_unlike_sites_e": {"Zr1": 1.59, "Zr2": 1.38, "Ga1": -0.29, "Ga2": -0.49}, "mean_basin_volumes_Å3": {"Zr": 14.7, "Pt": 23.7, "Ga": 17.2}}, "structure": {"cell": {"a": 6.468, "b": 8.582, "c": 15.118}, "sites": [["Zr", "8f", 0.25, 0.25, 0.25], ["Zr", "8g", 0.2474, 0, 0], ["Pt", "8i", 0, 0, 0.17], ["Ga", "8i", 0, 0, 0.3346], ["Ga", "16m", 0, 0.2472, 0.083]], "relaxed_in": "r²SCAN", "starting_structure": "a calculated one from the Alexandria database"}, "ground_state": {"method": "r²SCAN", "program": "our DFT code", "energy_above_hull_meV_per_atom": 87, "magnetic_order": "ferromagnetic", "kind_of_order_is_decided_in_this_method": false}, "notes_on_the_results": {"notes": ["The remaining notes are on the crystal's structure and ground state.", "The magnetic order is undecided, since the lowest states are too close to rank with confidence. DFT often gives a metal weak moments that the real one lacks, so this one's may not be real."]}, "run_times": {"this_property": ["Our DFT code, r²SCAN single point with Bader charges (12 atoms, 504 k-points, spin-polarised): 59 s on 16 vCPUs (Intel Xeon)."]}}